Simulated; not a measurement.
{"title": "Dissociative adsorption, on bare Co(0001): EtSH dissociates at a bond to H", "sort": "dissociative adsorption", "process": "Steps of this sort occur in an inhibitor's adsorption for area-selective deposition. These molecules and this surface are one of many combinations that were calculated for comparison, and need not be a working process.", "equation": "EtSH → SEt* + H*", "notation": "A star marks what is bound to the surface.", "surface": "bare Co(0001)", "molecules": ["EtSH, ethanethiol"], "series": [{"series": "on several surfaces: EtSH dissociates at a bond to H", "what_changes": "the surface", "here": "bare Co(0001)"}, {"series": "on bare Co(0001): HY dissociates at a bond to H", "what_changes": "the molecule HY", "here": "EtSH"}], "method": {"slab": "The slab was cut from the bulk crystal, with 4 atomic layers. The lowest 2 are held at the bulk's places. The cell has r²SCAN+rVV10's own lattice constants. For this record DFT relaxed all but the 32 held atoms of the slab's 64 (Co₆₄), in a periodic cell of 9.85 by 9.85 Å at 120° (0.84 nm²) that is 25 Å high.", "dft": "Plane-wave PAW DFT in our DFT code, with a cutoff of 510 eV (around which the plane waves fade out), a 3×3 mesh of k-points shifted from Γ by 0.5 and 0.5 of a step, Gaussian smearing of 0.2 eV and a dipole correction. Each gas is one molecule in a box, at the same cutoff. Structures were converged on r²SCAN+rVV10's own forces, to 0.03 eV/Å unless a doubt says otherwise, by our optimiser, in which a learned potential only chooses the next point. Each energy is then a single point with a search for lower electronic states, magnetic ones included. That search keeps the metal's magnetic order.", "search": "Paths were searched with the potential PET-OMat (PET-OMat-S 1.0, learned from PBE with spin), with D3(BJ) added. From 2 choices of reacting atoms it relaxed 224 poses with the bonds half made, tried to climb from 32 of them to saddles, and drove the bonds from 20 other starts, and found 42 paths, repeats included. The choices were of these sorts: over one Co atom; with the molecule's H brought to a Co atom bonded to nine Co, and its S to a Co atom bonded to nine Co. A second learned potential made 165 further searches for saddles and relaxed 200 poses of the adsorbed gas. The path that is given began as the second potential's proposal. 6 of the lowest paths were then tried in DFT. The record gives one that runs downhill from the gas if there is one, and otherwise the lowest, preferring those without side reactions. A lower path, or another reaction altogether, may exist. Any barrier between the gas and the path's start wasn't searched for in DFT.", "zero_point_terms": "They are harmonic, from the vibrations of 11 atoms at and around the reacting bonds, with all the others held. Each is for r²SCAN+rVV10's own states, and needn't suit a method whose value is between others."}, "known_errors": ["This sort of step missed our check against measurements. Against 10 barriers from the gas to the dissociation of H₂, CH₄ and NH₃ on elemental metals, derived from experiments, r²SCAN+rVV10 was off by 0.34 eV on average (55% of their mean size), and too low in 9. Of 24 differences over 0.3 eV between those cases, r²SCAN+rVV10 had the right sign in 24, and was off by 0.26 eV (35%) on average. Most of the references are for a rigid face, where ours relaxes. That of H₂ on Ru is on the way in from the gas, where ours is a later saddle. No precursor was checked.", "In 97 random steps of this kind, searched with one potential, a second search with twice the tries found a path more than 0.1 eV lower, or one with no barrier, in 16, where barriers averaged 0.9 eV. Three slower ones hadn't ended, and neither search can find a mechanism that wasn't among its routes.", "On our structures, mostly of non-metals, VASP's single points repeated 133 of r²SCAN+rVV10's barriers to 0.008 eV on average (1% of their mean size), and 159 reaction energies to 0.012 eV (1%). A finer k-mesh moved such values by under 0.01 eV on average (under 1%), and by 0.17 eV at most.", "Energies are electronic ones, extrapolated to no smearing, with no zero-point, thermal or entropy terms and no spin–orbit coupling. They hold for this slab and coverage, and the slab's size wasn't varied for this case."], "reacting_bonds": {"site_and_mechanism": "with the molecule's H brought to a Co atom bonded to nine Co, and its S to a Co atom bonded to nine Co", "bonds_to_break": ["H73–S67"], "pairs_that_the_search_drew_together": ["H73–Co52", "S67–Co64"]}, "outcome": "No barrier was found along this path. DFT followed it downhill to the reacted state. It starts 0.35 eV below the reactants apart, with the gas's nearest atom 3.4 Å from one of the surface's. The gas can also stay whole, as the adsorbed complex, and the barrier from that is unknown.", "values": [{"quantity": "barrier from the path's start to its end", "definition": "No saddle was found, in r²SCAN+rVV10. The other methods didn't test that.", "eV": {"r²SCAN+rVV10": 0.0}}, {"quantity": "adsorption energy", "definition": "The energy of the adsorbed complex less that of the reactants apart. It's negative where the gas binds, before it reacts. Only places near the reacting sites were searched.", "eV": {"r²SCAN+rVV10": -1.44, "rev-vdW-DF2": -1.27, "RPBE": -0.35}, "zero_point_term_to_add_eV": {"r²SCAN+rVV10": 0.04}}, {"quantity": "reaction energy", "definition": "The energy of the path's end less that of the reactants apart. It's negative where the step releases energy. The product is the minimum in which this path ends, and may not be the lowest.", "eV": {"r²SCAN+rVV10": -2.41, "rev-vdW-DF2": -2.11, "RPBE": -1.11}, "zero_point_term_to_add_eV": {"r²SCAN+rVV10": -0.02}}, {"quantity": "reaction energy to the lowest product found", "definition": "The same equation's energy, to the lowest product of a separate search over sites and conformers, which a learned potential proposed and DFT relaxed. No path to that product was calculated. This case's series take this value. Its route or site, before it relaxed: over one Co atom. In it S67 is bonded to C66, Co49, Co64 and Co52; H73 is bonded to Co52, Co51 and Co56.", "eV": {"r²SCAN+rVV10": -2.49, "rev-vdW-DF2": -2.28, "RPBE": -1.24}}], "states": {"about": "All of these are r²SCAN+rVV10's, unless a key names another method. An atom's number is its place in the cell, and a bonded neighbour is any atom within about 1.3 times the sum of the covalent radii, which at a saddle can be a mere contact. Energies count from the surface before the step, with any arriving gas far away. Atoms' moments are Hirshfeld's. Where a molecule has no bound empty level, its LUMO is a state of its box. A d band's centre is taken from 10 eV below the Fermi level to 5 eV above. The dipole is the whole cell's, and is positive where its positive end is on top.", "in_order": [{"state": "the surface before the step", "is": "a minimum", "bonded_neighbours_Å": {"Co52": "9 Co at 2.39 to 2.46", "Co64": "9 Co at 2.39 to 2.46"}, "bader_charges_e": {"Co52": -0.02, "Co64": -0.02}, "moments_muB": {"cell": 114.57, "Co52": 1.8, "Co64": 1.8}, "work_function_eV": 5.11, "d_band_centres_from_the_fermi_level_eV": {"Co52": -1.72, "Co64": -1.72}, "cell's_moment_by_method_muB": {"r²SCAN+rVV10": 114.6, "rev-vdW-DF2": 106.6, "RPBE": 107.5}, "dipole_e_Å": 0.02}, {"state": "the arriving gas", "is": "a molecule of C₂H₆S", "lengths_Å": {"H73–S67": 1.34}, "bonded_neighbours_Å": {"S67": "H73 1.34, C66 1.82", "H73": "S67 1.34"}, "bader_charges_e": {"S67": 0.0, "H73": -0.06}, "homo_lumo_gap_eV": {"r²SCAN+rVV10": 5.41}}, {"state": "the adsorbed complex", "is": "a minimum off the path, the lowest that was found with the gas whole, which may lie at another site", "energy_eV": -1.44, "lengths_Å": {"H73–S67": 1.36, "S67–Co53": 2.2, "S67–Co49": 2.21}, "bonded_neighbours_Å": {"Co49": "S67 2.21, 9 Co at 2.43 to 2.54", "Co53": "S67 2.20, 9 Co at 2.43 to 2.54", "S67": "H73 1.36, C66 1.84, Co53 2.20, Co49 2.21", "H73": "S67 1.36"}, "bader_charges_e": {"Co49": 0.05, "Co53": 0.04, "S67": -0.15, "H73": -0.01, "sum over the atoms from the gas": -0.06}, "moments_muB": {"cell": 114.53, "Co49": 1.6, "Co53": 1.58, "S67": 0.0, "H73": -0.01}, "work_function_eV": 3.73, "dipole_e_Å": 0.67, "other_bonds_since_the_reactants": "Co49–S67 and Co53–S67 formed"}, {"state": "the path's start", "is": "no minimum, but the point from which DFT's free relaxation began, as the potential's search placed it", "energy_eV": -0.35, "lengths_Å": {"H73–S67": 1.35, "H73–Co52": 3.37, "S67–Co64": 3.69}}, {"state": "the path's end", "is": "a minimum", "energy_eV": -2.41, "lengths_Å": {"H73–S67": 2.94, "H73–Co52": 1.75, "S67–Co64": 2.19}, "bonded_neighbours_Å": {"Co52": "H73 1.75, S67 2.25, 9 Co at 2.45 to 2.57", "Co64": "S67 2.19, 9 Co at 2.42 to 2.57", "S67": "C66 1.86, Co64 2.19, Co52 2.25", "H73": "Co56 1.71, Co53 1.74, Co52 1.75"}, "bader_charges_e": {"Co52": 0.19, "Co64": 0.07, "S67": -0.43, "H73": -0.35, "sum over the atoms from the gas": -0.72}, "moments_muB": {"cell": 114.92, "Co52": 1.66, "Co64": 1.65, "S67": 0.09, "H73": -0.01}, "work_function_eV": 4.39, "dipole_e_Å": 0.36, "other_bonds_since_the_reactants": "Co52–S67, Co53–H73 and Co56–H73 formed"}]}, "structures": {"about": "Positions in Å of the reacting groups and the atoms that hold them, with the vacuum along +z. The slab is periodic in its plane, so two bonded atoms may be printed a cell apart. The minima and saddles are r²SCAN+rVV10's.", "the path's start": "Co52 -2.46 7.11 12.00; Co53 -1.23 9.25 11.99; Co56 0.00 7.11 11.99; Co64 -4.93 7.11 12.02; C65 -2.88 8.30 17.99; C66 -3.72 8.73 16.81; S67 -3.89 7.41 15.54; H68 -2.82 9.10 18.73; H69 -3.31 7.41 18.47; H70 -1.86 8.05 17.68; H71 -4.75 8.94 17.12; H72 -3.33 9.62 16.33; H73 -2.57 7.24 15.37", "the path's end": "Co52 -2.42 7.10 12.17; Co53 -1.21 9.27 12.01; Co56 0.02 7.11 12.00; Co64 -4.99 7.11 12.06; C65 -2.55 8.73 15.84; C66 -3.76 8.75 14.93; S67 -3.83 7.19 13.92; H68 -2.54 9.63 16.46; H69 -2.56 7.86 16.49; H70 -1.63 8.72 15.26; H71 -4.70 8.77 15.48; H72 -3.74 9.63 14.27; H73 -1.11 7.87 13.04"}, "run_times": ["search for the step's paths with the learned potential PET-OMat and D3(BJ) (73 atoms): 1,195 s on 16 vCPUs (AMD EPYC).", "first guesses at the step's saddles with the learned potential PET-OMat and D3(BJ) (73 atoms): 201 s on 16 vCPUs (AMD EPYC).", "searches for saddles and their ends with a learned potential, and not DFT, 3 runs (73 atoms): 29 to 281 s each on one shared H100.", "turning groups about their bonds, with no energies: 2 s on 4 vCPUs (AMD EPYC).", "relaxations with a learned potential, and not DFT, 2 runs (73 atoms): 30 to 45 s each on one shared H100.", "checks of the proposed structures with the learned potential PET-OMat and D3(BJ), 2 runs (73 atoms): 20 to 74 s each on 8 vCPUs (AMD EPYC).", "r²SCAN+rVV10 relaxation in our DFT code, with the learned potential PET-OMat choosing the steps, 9 runs (64 to 73 atoms): 384 to 1,168 s each on 16 vCPUs (AMD EPYC).", "r²SCAN+rVV10 single point in our DFT code, with a search for lower electronic states, 11 runs (64 to 73 atoms): 344 to 795 s each on 16 vCPUs (AMD EPYC, Intel Xeon).", "r²SCAN+rVV10 relaxation of a molecule in our DFT code, with the learned potential PET-MAD choosing the steps (9 atoms): 20 s on 8 vCPUs (AMD EPYC).", "r²SCAN+rVV10 single point of a molecule in our DFT code, with a search for lower electronic states (9 atoms): 21 s on 8 vCPUs (AMD EPYC).", "r²SCAN+rVV10 search for saddles and their ends in our DFT code, with the learned potential PET-OMat choosing the steps (73 atoms): 20,428 s on 16 vCPUs (AMD EPYC).", "search for the lowest product with the learned potential PET-OMat and D3(BJ) (73 atoms): 207 s on 16 vCPUs (AMD EPYC).", "rev-vdW-DF2 single point in our DFT code, with a search for lower electronic states, 2 runs (64 to 73 atoms): 199 to 300 s each on 16 vCPUs (AMD EPYC).", "RPBE single point in our DFT code, with a search for lower electronic states, 2 runs (64 to 73 atoms): 207 to 248 s each on 16 vCPUs (AMD EPYC).", "rev-vdW-DF2 single point of a molecule in our DFT code, with a search for lower electronic states (9 atoms): 31 s on 8 vCPUs (AMD EPYC).", "RPBE single point of a molecule in our DFT code, with a search for lower electronic states (9 atoms): 16 s on 8 vCPUs (AMD EPYC).", "rev-vdW-DF2 single points on 2 structures in our DFT code, with a search for lower electronic states (73 atoms): 484 s on 16 vCPUs (AMD EPYC).", "RPBE single points on 2 structures in our DFT code, with a search for lower electronic states (73 atoms): 452 s on 16 vCPUs (AMD EPYC).", "r²SCAN+rVV10 force constants by finite differences in our DFT code, 3 runs (64 to 73 atoms): 842 to 3,478 s each on 16 vCPUs (AMD EPYC).", "r²SCAN+rVV10 force constants by finite differences in our DFT code (9 atoms): 273 s on 8 vCPUs (AMD EPYC)."]}